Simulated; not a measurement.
{"material": "P6₃mc BeO(10-10) on Fm-3m Al(100)", "what": "A dielectric film's permittivity, and the inverse capacitance of its ideal interface, calculated in r²SCAN+rVV10", "check_against_measurements": "The interface capacitance from this method failed its check against measurements, so it is only an ideal, abrupt interface's and shouldn't be taken for a real device's. On six measured capacitors it did worse than guessing, being about 60 m²/F too low for two of amorphous Al₂O₃, for which sapphire stood in, and from 7 too low to 9 too high for the others. The permittivities were far better than guessing, but also missed the bars that were set beforehand: the static one through a few crystals with soft modes, and the electronic one narrowly.", "cell": {"method": "Both lattices are from r²SCAN+rVV10 in VASP, and the electrode is strained to fit the film. This is the pair's smallest fit, whose faces needn't be those that would grow. The learned potential PET-MAD, with D3's dispersion, relaxed 32 placings and chose the endings and how the two lie. r²SCAN+rVV10 in our DFT code then relaxed the stack to 0.01 eV/Å, within any symmetry that it nearly had, and with the electrode's last 3 Å held where that potential left it. The DFT runs have no spin. It wasn't searched for unstable modes, and nothing tests whether the two would react.", "film": {"bulk_lattice_lengths_A": [2.689, 2.689, 4.366], "atoms": 80, "thickness_between_outer_atoms_A": 21.7, "plane_at_the_interface_before_relaxing": "2 Be and 2 O"}, "electrode": {"bulk_lattice_lengths_A": [3.978, 3.978, 3.978], "atoms": 15, "thickness_between_outer_atoms_A": 8.2, "plane_at_the_interface_before_relaxing": "3 Al", "strain_in_the_plane": "+3.5% and −4.4%"}, "shortest_distance_across": "2.10 Å, from the electrode's Al to the film's O"}, "definitions": "The permittivity is along the film's normal. For a film of thickness t, 1/C per area is t/(ε ε₀) plus this one interface's inverse capacitance, and a capacitor's other interface adds its own. t counts from where the film would begin if all its atoms had the density of its middle, and each Å by which that plane is moved into the film adds 11.29/ε m²/F. A negative value only means that the film acts thinner than t. The added oxide thickness is the same quantity in Å of SiO₂. The electrode's imperfect screening is included. A small part of that, the Fermi level's rise within its bands, was worked out from its levels outside the program. Here t counts from 1.19 Å above the electrode's highest atom. Our DFT code's own output counts t from the input's dielectric_boundary, midway between the two sides, and lacks that small part, so it prints another value.", "with_relaxed_ions": {"method": "r²SCAN+rVV10, on 10×3 k-points with 0.15 eV of Gaussian smearing. A charged sheet over the film draws in 3×10¹² electrons per cm², and the values come from a straight line through the potential's change in the film. The ions relax in its field, at 0 K, with the film free along its normal and in shear but clamped in its plane. Constant forces cancel those that the first relaxation left.", "program": "Our DFT code (PAW, 500 eV)", "known_error": "The permittivity was a median of 4% from measurements at room temperature, on 39 crystals, but four of the five measured above 30 came out 18 to 110% too high. The inverse capacitance failed its check, and in trials on about 40 stacks a thicker film, a tighter relaxation or an electrode's finer k-mesh moved it by up to 0.8 m²/F, but for one that then fell into another structure.", "errors_from_the_lines_bend_and_any_leak_alone": {"permittivity": 0.03, "inverse_capacitance_m2_per_F": 0.08}, "static_permittivity": 6.7, "inverse_interface_capacitance_m2_per_F": -2.1, "added_oxide_thickness_A": -0.7}, "with_frozen_ions": {"method": "r²SCAN+rVV10, on 10×3 k-points with 0.15 eV of Gaussian smearing. A charged sheet over the film draws in 3×10¹² electrons per cm², and the values come from a straight line through the potential's change in the film. The ions are frozen.", "program": "Our DFT code (PAW, 500 eV)", "known_error": "The permittivity was 5% too high on average, against 36 measured crystals. This inverse capacitance wasn't compared with measurements. A k-mesh twice as fine moved it by up to 0.3 m²/F on ten electrodes. VASP repeated it within 0.5 on five of the six stacks that had a value in both codes.", "errors_from_the_lines_bend_and_any_leak_alone": {"permittivity": 0.003, "inverse_capacitance_m2_per_F": 0.04}, "electronic_permittivity": 2.95, "inverse_interface_capacitance_m2_per_F": 0.0, "added_oxide_thickness_A": 0.0}, "bulk_crystal": {"method": "The dielectric response of the film's bulk crystal in r²SCAN+rVV10, along the film's normal, at 0 K and in a fixed cell", "program": "our DFT code", "known_error": "Against measurements, the electronic value was 5% too high on average (41 crystals). The static one was a median of 5% off (43), but up to 60% too high where a mode is soft, and over three times too high in rutile.", "pressure_at_this_lattice_GPa": -0.4, "static_permittivity": 6.71, "electronic_permittivity": 2.95}, "structure": {"about": "As relaxed above. The first 80 atoms are the film's.", "cell_in_the_plane_A": [[2.689, 0.0], [0.0, 8.732]], "symbols": "Be O Be O Be O Be O Be O Be O Be O Be O Be O Be O Be O Be O Be O Be O Be O Be O Be O Be O Be O Be O Be O Be O Be O Be O Be O Be O Be O Be O Be O Be O Be O Be O Be O Be O Be O Be O Be O Be O Be O Be O Al Al Al Al Al Al Al Al Al Al Al Al Al Al Al", "positions_A": "1.35 4.20 37.66; 1.35 2.72 37.88; 2.69 2.17 37.25; 2.69 0.51 37.18; 2.69 4.33 35.55; 2.69 2.70 35.58; 1.35 2.17 34.83; 1.35 0.51 34.82; 1.35 4.34 33.25; 1.35 2.70 33.26; 2.69 2.16 32.49; 2.69 0.51 32.49; 2.69 4.34 30.93; 2.69 2.70 30.93; 1.35 2.16 30.16; 1.35 0.51 30.16; 1.35 4.34 28.61; 1.35 2.70 28.61; 2.69 2.16 27.83; 2.69 0.51 27.83; 2.69 4.35 26.28; 2.69 2.70 26.28; 1.35 2.16 25.50; 1.35 0.51 25.51; 1.35 4.35 23.95; 1.35 2.70 23.95; 2.69 2.16 23.18; 2.69 0.52 23.18; 2.69 4.35 21.62; 2.69 2.70 21.62; 1.35 2.17 20.85; 1.35 0.52 20.86; 1.35 4.35 19.28; 1.35 2.70 19.29; 0.00 2.17 18.52; 2.69 0.53 18.53; 0.00 4.36 16.88; 0.00 2.70 16.94; 1.35 2.09 16.21; 1.35 0.48 16.21; 1.35 8.56 37.66; 1.35 7.08 37.88; 2.69 6.54 37.25; 2.69 4.87 37.18; 2.69 8.69 35.55; 2.69 7.06 35.58; 1.35 6.54 34.83; 1.35 4.88 34.82; 1.35 8.71 33.25; 1.35 7.06 33.26; 2.69 6.53 32.49; 2.69 4.88 32.49; 2.69 8.71 30.93; 2.69 7.06 30.93; 1.35 6.53 30.16; 1.35 4.88 30.16; 1.35 8.71 28.61; 1.35 7.06 28.61; 2.69 6.53 27.83; 2.69 4.88 27.83; 2.69 8.71 26.28; 2.69 7.06 26.28; 1.35 6.53 25.51; 1.35 4.88 25.50; 1.35 8.71 23.96; 1.35 7.06 23.96; 2.69 6.53 23.18; 2.69 4.88 23.17; 2.69 8.72 21.63; 2.69 7.06 21.64; 1.35 6.53 20.87; 1.35 4.88 20.84; 1.35 -0.01 19.30; 1.35 7.06 19.32; 2.69 6.52 18.57; 2.69 4.88 18.50; 2.69 -0.01 16.97; 2.69 7.08 17.03; 1.35 6.54 16.35; 1.35 4.96 16.17; 1.35 5.43 6.00; 0.00 3.98 8.04; 1.35 5.47 10.02; 0.00 4.04 11.96; 1.35 5.39 14.12; 1.35 2.52 6.00; 0.00 1.07 8.04; 1.35 2.51 10.03; 0.00 0.97 12.03; 1.35 2.56 13.74; 1.35 8.34 6.00; 0.00 6.89 8.04; 1.35 8.32 10.03; 0.00 6.89 12.06; 1.35 8.35 14.23"}, "run_times": ["structure search with the learned potential PET-MAD and D3 (95 atoms): 198 s on 16 vCPUs (AMD EPYC).", "r²SCAN+rVV10 relaxation of the stack in our DFT code (95 atoms): 99 s on 16 vCPUs (AMD EPYC).", "r²SCAN+rVV10 gating of the stack with frozen ions in our DFT code (95 atoms): 135 s on 16 vCPUs (AMD EPYC).", "r²SCAN+rVV10 gating of the stack with relaxed ions in our DFT code (95 atoms): 538 s on 16 vCPUs (AMD EPYC).", "r²SCAN+rVV10 dielectric response of the bulk crystal in our DFT code (4 atoms): 13 s on 16 vCPUs (AMD EPYC)."]}